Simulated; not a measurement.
{"series": "CHCHCCH* + O* → CHCCHC* + OH*, on the clean faces of conductors", "what_changes": "the face", "about": "These values are gathered from the members' own records, and the series may have further members that aren't given here. A pair of members is compared in the methods that have both. The methods disagree on it if two put it in opposite orders, each by more than any stated margin, and it's otherwise too close to tell if one is within that margin. Signs are counted likewise. A percentage is null where the mean size is within the margin. Agreement between methods doesn't show that they're right.", "quantities": [{"quantity": "the reaction's energy, in eV", "methods_and_checks": ["Plane-wave PAW DFT. rev-vdW-DF2 made the structures and vibrations, from starts that learned potentials proposed, and r²SCAN+rVV10, optB88-vdW and RPBE are single points on those structures. optB88-vdW is close kin to rev-vdW-DF2, so their agreement shows little, and RPBE has no dispersion, so it binds large fragments too weakly. A star marks what is adsorbed. Each fragment is alone in its cell on a clean face, where a film that grows is crowded and rough. Energies are electronic, with no zero-point energy unless they say so. Against 9 binding energies of H, O and small molecules on Ru, Rh and Ir, derived from measurements, the mean absolute error was 0.33 eV (29% of the mean size) in rev-vdW-DF2, 0.49 (43%) in r²SCAN+rVV10, 0.33 (29%) in optB88-vdW and 0.29 (25%) in RPBE. In rev-vdW-DF2, all of them were too strong. RPBE's error is mostly that of NH₃ and two alkanes, which it binds too weakly or not at all. In rev-vdW-DF2, 7 differences between them of over 0.2 eV (0.61 on average) were 25% off, and 100% had the right sign. So rev-vdW-DF2 missed our pass mark (0.2 eV and 25%, with differences under 50% off and 85% right in sign). Trends between faces are barely tested. No measured case had a halogen, a precursor or a large ligand, or was on Mo or a compound."], "members": [{"member": "Ir(100)", "rev-vdW-DF2": 0.15, "r²SCAN+rVV10": 0.07, "optB88-vdW": 0.2, "RPBE": 0.14}, {"member": "Ir(211)", "rev-vdW-DF2": 0.27, "r²SCAN+rVV10": 0.25, "optB88-vdW": 0.29, "RPBE": 0.19}, {"member": "Rh(100)", "rev-vdW-DF2": 0.07, "r²SCAN+rVV10": 0.06, "optB88-vdW": 0.14, "RPBE": -0.02}, {"member": "Ru(10-11)", "rev-vdW-DF2": 0.28, "r²SCAN+rVV10": 0.22, "optB88-vdW": 0.34, "RPBE": 0.29}, {"member": "Ru(10-15)", "rev-vdW-DF2": 0.2, "r²SCAN+rVV10": 0.2, "optB88-vdW": 0.2, "RPBE": 0.13}], "agreement": {"margin": 0.05, "all methods but RPBE": {"on_each_member's_sign": {"agree": 5, "disagree": 0}, "on_each_pair's_order": {"agree": 5, "disagree": 0, "too_close_to_tell": 5}}, "all methods": {"on_each_member's_sign": {"agree": 4, "disagree": 0, "too_close_to_tell": 1}, "on_each_pair's_order": {"agree": 4, "disagree": 0, "too_close_to_tell": 6}}, "r²SCAN+rVV10 against rev-vdW-DF2": {"on_each_member's_sign": {"agree": 5, "disagree": 0}, "on_each_pair's_order": {"agree": 5, "disagree": 0, "too_close_to_tell": 5}, "mean_difference": -0.034, "mean_absolute_difference_as_percent_of_the_mean_size": 17.5, "mean_absolute_difference_in_changes_between_members_as_percent_of_their_mean_size": 38.9}, "optB88-vdW against rev-vdW-DF2": {"on_each_member's_sign": {"agree": 5, "disagree": 0}, "on_each_pair's_order": {"agree": 8, "disagree": 0, "too_close_to_tell": 2}, "mean_difference": 0.04, "mean_absolute_difference_as_percent_of_the_mean_size": 20.6, "mean_absolute_difference_in_changes_between_members_as_percent_of_their_mean_size": 33.3}, "RPBE against rev-vdW-DF2": {"on_each_member's_sign": {"agree": 4, "disagree": 0, "too_close_to_tell": 1}, "on_each_pair's_order": {"agree": 7, "disagree": 0, "too_close_to_tell": 3}, "mean_difference": -0.048, "mean_absolute_difference_as_percent_of_the_mean_size": 26.8, "mean_absolute_difference_in_changes_between_members_as_percent_of_their_mean_size": 50.0}}}, {"quantity": "the barrier, as the rise from the reactants to the highest of them, the top and the products, in eV", "methods_and_checks": ["Plane-wave PAW DFT. rev-vdW-DF2 made the structures and vibrations, from starts that learned potentials proposed, and r²SCAN+rVV10, optB88-vdW and RPBE are single points on those structures. optB88-vdW is close kin to rev-vdW-DF2, so their agreement shows little, and RPBE has no dispersion, so it binds large fragments too weakly. A star marks what is adsorbed. Each fragment is alone in its cell on a clean face, where a film that grows is crowded and rough. Energies are electronic, with no zero-point energy unless they say so. Against 15 barriers of small molecules on Ru, Rh, Ir and NiAl, derived from measurements (three are those of functionals that match molecular beams, one of them RPBE), the mean absolute error was 0.41 eV (46% of the mean size) in rev-vdW-DF2, 0.50 (55%) in r²SCAN+rVV10, 0.35 (39%) in optB88-vdW and 0.16 (18%) in RPBE. On average rev-vdW-DF2 put the 7 from the gas 0.56 eV (77%) too low, the 5 splittings on the surface 0.29 eV (31%) too low and the 3 recombinations 0.28 eV (22%) too high. In rev-vdW-DF2, 29 differences between them of over 0.2 eV (0.87 on average) were 58% off, and 86% had the right sign. So rev-vdW-DF2 missed our pass mark (0.2 eV and 25%, with differences under 50% off and 85% right in sign). RPBE met it. Trends between faces are barely tested. No measured case had a halogen, a precursor or a large ligand, or was on Mo or a silicide."], "members": [{"member": "Ir(100)", "rev-vdW-DF2": 1.01, "r²SCAN+rVV10": 1.0, "optB88-vdW": 1.06, "RPBE": 1.05}, {"member": "Ir(211)", "rev-vdW-DF2": 1.34, "r²SCAN+rVV10": 1.46, "optB88-vdW": 1.35, "RPBE": 1.28}, {"member": "Rh(100)", "rev-vdW-DF2": 1.19, "r²SCAN+rVV10": 1.3, "optB88-vdW": 1.24, "RPBE": 1.2}, {"member": "Ru(10-11)", "rev-vdW-DF2": 1.42, "r²SCAN+rVV10": 1.49, "optB88-vdW": 1.45, "RPBE": 1.42}, {"member": "Ru(10-15)", "rev-vdW-DF2": 1.31, "r²SCAN+rVV10": 1.39, "optB88-vdW": 1.35, "RPBE": 1.32}], "agreement": {"margin": 0.05, "all methods but RPBE": {"on_each_member's_sign": {"agree": 5, "disagree": 0}, "on_each_pair's_order": {"agree": 8, "disagree": 0, "too_close_to_tell": 2}}, "all methods": {"on_each_member's_sign": {"agree": 5, "disagree": 0}, "on_each_pair's_order": {"agree": 8, "disagree": 0, "too_close_to_tell": 2}}, "r²SCAN+rVV10 against rev-vdW-DF2": {"on_each_member's_sign": {"agree": 5, "disagree": 0}, "on_each_pair's_order": {"agree": 8, "disagree": 0, "too_close_to_tell": 2}, "mean_difference": 0.074, "mean_absolute_difference_as_percent_of_the_mean_size": 6.2, "mean_absolute_difference_in_changes_between_members_as_percent_of_their_mean_size": 30.9}, "optB88-vdW against rev-vdW-DF2": {"on_each_member's_sign": {"agree": 5, "disagree": 0}, "on_each_pair's_order": {"agree": 9, "disagree": 0, "too_close_to_tell": 1}, "mean_difference": 0.036, "mean_absolute_difference_as_percent_of_the_mean_size": 2.9, "mean_absolute_difference_in_changes_between_members_as_percent_of_their_mean_size": 10.3}, "RPBE against rev-vdW-DF2": {"on_each_member's_sign": {"agree": 5, "disagree": 0}, "on_each_pair's_order": {"agree": 9, "disagree": 0, "too_close_to_tell": 1}, "mean_difference": 0.0, "mean_absolute_difference_as_percent_of_the_mean_size": 1.9, "mean_absolute_difference_in_changes_between_members_as_percent_of_their_mean_size": 21.6}}}]}